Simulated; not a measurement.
{"formula": "HgBeS2", "space_group": "Pna2_1", "property": "point defect", "of": {"defect": "N on S's site", "site": ["S", "4a", 0.1122, 0.1553, 0.5956]}, "method": {"name": "HSE06 supercell at one k-point, with the atoms held where r²SCAN left them after a search in PBEsol, and corrected for its size", "program": "VASP 6.6.1, with our DFT code for the band gap and the permittivities, and pydefect 0.10.1 for the correction"}, "notes": ["VASP then ran HSE06 on four of the defect's structures and on the perfect cell, with the atoms held. Those are the states that were stable in r²SCAN or might become so, and the hybrid hasn't tested any other charge. The valence-band top is the perfect cell's highest level, moved by r²SCAN's step from its k-point to the true top, and the gap of 2.6 eV is HSE06's by our DFT code. These values leave out spin–orbit coupling, which hardly changes the ground state's gap.", "Only the nearest neighbours are listed, so longer bonds may be left out.", "The remaining notes are on the crystal's structure and ground state.", "The gap in r²SCAN is typically 20 to 30% too narrow, by our tests."], "caution": "Some of these results are doubtful; see the notes after them.", "structure": {"cell": {"a": 6.446, "b": 7.65, "c": 6.249}, "sites": [["Hg", "4a", 0.0867, 0.1249, 0], ["Be", "4a", 0.0701, 0.6254, 0.0065], ["S", "4a", 0.0507, 0.5936, 0.6683], ["S", "4a", 0.1122, 0.1553, 0.5956]], "relaxed_in": "r²SCAN", "starting_structure": "a calculated one from the Alexandria database"}, "values": {"host_band_gap_eV": 2.58, "stable_charges": [1, -1], "further_charges_may_be_stable": true, "transition_levels": [{"charges": "+1/-1", "above_valence_band_eV": 0.69, "below_conduction_band_eV": 1.89}]}, "ground_state": {"method": "r²SCAN", "program": "our DFT code", "energy_above_hull_meV_per_atom": 44, "magnetic_order": "none"}, "notes_on_the_results": {"notes": ["Charges from +1 to −1 were calculated, in a supercell of 64 atoms whose images lie 11.8 Å apart. There, at one mean-value k-point, away from Γ, VASP relaxed ten defect structures with PBEsol, and then, with r²SCAN, the best at each charge that the defect held. A relaxation stops, often at its first step in the second functional, once it is predicted to gain under 4 meV more in the first or 8 meV in the second, and that gain is counted. One that runs out of steps may have up to 50 meV left. The size correction (after Kumagai and Oba) uses a static permittivity of 12.7 to 13.5 by axis. Of two sites it is on the one that is lowest at a charge of −1, by 0.01 eV in PBEsol. Its other charges were started only there, and on another site its levels may differ.", "As the Fermi level rises through the gap, the defect's charge goes from +1 to −1. (+1/−1) lies 0.69 eV above the valence-band top and 1.89 eV below the conduction-band bottom. It takes more than one electron at once, but there the charge 0 lies 0.09 eV higher, so near that a negative U isn't shown.", "Counting from the valence-band top, the study from r²SCAN's energies, in the same gap, has (+1/−1) at 0.59 eV.", "At a charge of −1, it has 2 Be at 1.66 Å and 2 Hg at 2.22 to 2.25 Å, where S had 2 Be at 2.13 Å and 2 Hg at 2.56 Å. At a charge of +1, it has 2 Be at 1.70 to 1.76 Å, 1 S at 1.81 Å and 1 Hg at 2.28 Å, where S had 2 Be at 2.13 Å and 2 Hg at 2.56 Å (of which 1 Hg is now 3.98 Å away), and lies 0.9 Å off the site, and one S atom has moved 0.9 Å towards the defect's site.", "HSE06 often makes so wide a gap too narrow, by a few tenths of an eV or, in the widest, by over 2 eV, so levels may lie further from one edge or both than is given, and one just inside the true gap may be missed."], "on_the_method": {"known_error": "Only two deep acceptors' levels were checked, which were 0.06 and 0.13 eV deeper than measured."}}, "run_times": {"this_property": ["Our DFT code, r²SCAN single point (16 atoms, 36 k-points): 13 s on 4 vCPUs (AMD EPYC).", "Our DFT code, HSE06 single point (16 atoms, 36 k-points): 59 s on 16 vCPUs (AMD EPYC).", "Our DFT code, r²SCAN single point with band energies (16 atoms, 64 k-points, bands at 4 k-points): 16 s on 4 vCPUs (AMD EPYC).", "Our DFT code, r²SCAN DFPT Γ-point phonons, permittivity and Born charges with their ground state (16 atoms, 54 k-points, further k-points of its own for the field's response): 54 s on 16 vCPUs (AMD EPYC).", "pydefect, finite-size charge corrections, 16 runs: 1 to 4 s each on 4 vCPUs, summing to 36 s.", "Its runs, timed or not, include those on the perfect crystal, and the semilocal search for the defect's structures."]}}